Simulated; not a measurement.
{"formula": "Zr4FeAl", "space_group": "P4/mcc", "property": "magnetic ground state among collinear orders", "method": {"name": "r²SCAN", "program": "dft", "known_error": "On metals of V to Ni other than oxides and halides in our tests, it told rightly whether a magnet has a net moment or is an antiferromagnet in 82 of 96, made strong magnets' net moments 14% too large on average, and gave moments to 13 of 22 that have no magnetic order. Its competing phases and elements may have used any of our builds. Put on one zero, their energies agreed within 0.13 meV per atom in nine of ten, but about one magnetic run in fifty ended in another state."}, "notes": ["The moments are spins alone, and a site's is that within a sphere whose radius is about 0.4 of its atom's shortest bond.", "r²SCAN puts the magnetic metals Cr, Fe and Co too low in energy beside many of their compounds, so one that has been made can seem unstable, most of all where that element is among its competing phases.", "Plain r²SCAN's moments in the antiferromagnetic metals that we tested were about right where the measured ones are large, but 1 to 2 μB too high where those are about 2 μB or less. Plain r²SCAN also gives moments, small or large, to many metals that have no magnetic order."], "caution": "Some of these results are doubtful; see the notes after them.", "structure": {"cell": {"a": 6.716, "c": 5.357}, "sites": [["Zr", "8m", 0.1493, 0.3305, 0], ["Fe", "2a", 0, 0, 0.25], ["Al", "2c", 0.5, 0.5, 0.25]], "relaxed_in": "r²SCAN", "starting_structure": "a calculated one from the Alexandria database"}, "values": {"magnetic_order": "antiferromagnetic", "kind_of_order_is_decided_in_this_method": false, "net_moment_μB_per_formula_unit": 0.0, "site_moments_μB": {"Zr": [0.25, -0.25], "Fe": [2.19, -2.19]}, "list_of_orders": [{"order": "parallel spins", "energy_meV_per_magnetic_atom": 0}, {"order": "the ground state's order (spins opposed in none of the Fe–Fe pairs at 2.67 Å and all at 6.72 Å)", "energy_meV_per_magnetic_atom": 0.9}, {"order": "spins opposed in none of the Fe–Fe pairs at 2.67 Å and half at 6.72 Å", "energy_meV_per_magnetic_atom": 13.0}, {"order": "spins opposed in half of the Fe–Fe pairs at 2.67 Å and all at 6.72 Å", "energy_meV_per_magnetic_atom": 143}, {"order": "spins opposed in all of the Fe–Fe pairs at 2.67 Å and all at 6.72 Å", "energy_meV_per_magnetic_atom": 208}]}, "ground_state": {"method": "r²SCAN", "program": "dft", "energy_above_hull_meV_per_atom": 81}, "notes_on_the_results": {"notes": ["By their coarse meshes of k-points, the list's energies can be several meV off.", "The magnetic order is undecided, since the lowest states are too close to rank with confidence. One of them has a net moment of 1.1 μB per formula unit, and the values are for another. Spins are parallel out to 5.36 Å, and opposed in all of the Fe–Fe pairs at 6.72 Å and in all at 7.23 Å. The spins form alternating (110) layers, 4.7 Å apart.", "This is the lowest state found from 15 collinear starts. The list's distances and energies, per Fe, are from rougher runs with fewer k-points, on the structure relaxed from parallel spins. With the two compared states relaxed and with the full k-points, this state lies 2.8 meV per Fe below parallel spins. The list leaves out further states, from +175 up."]}}